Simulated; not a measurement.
{"material": "amorphous SiO₂/largely crystalline HfO₂ with an oxide layer of 75% Th and 25% Mg", "family": "dipole layers between amorphous silica and largely crystalline hafnia", "design": {"dopant": "Th", "codopant": "Mg", "share": 25}, "added_cations_1e14_per_cm2": {"Mg": 1.81, "Th": 5.44}, "method": "Learned potentials made this structure. NEP89 quenched the two films, and PET-MAD relaxed them, and then, with every mass set to 25 u, melted the middle of the stack at 5000 K, held it at 3200 K for 4.5 ps, cooled it to 1400 K in 9 ps and then to 100 K, and relaxed it. r²SCAN at 500 eV (PAW, Γ point, dipole correction) then relaxed it for up to 12 steps, towards 0.12 eV/Å. Atoms tagged 0 stayed where the potentials put them, and those tagged 2 moved as one body. The undoped stacks' and crystalline oxides' values were calculated beforehand in the DFT code, with the same PAW files. A threshold shift is the vacuum step of a blank, which is the same stack with a layer of HfO₂, less this stack's.", "check_against_measurements": "This method missed its check: for six elements, differences between mean shifts were 0.32 V off, where 0.25 was allowed and predicting no change gives 0.44. That supports a large change's direction, and not its size. The other quantities are unchecked. No measured shift was compared for Th.", "limits": "There is no silicon channel, gate metal or fixed charge, and the layer was put at the interface by hand. The potentials have no explicit long-range electrostatics. PET-MAD's energies favour large dipoles more than r²SCAN's do, so it probably exaggerates differences between layers. The slab's free faces can set its gap. The melt's height is fixed by an assumed volume for each oxide, which the added thickness mostly repeats.", "note": "This is one small glass. Its step scatters from glass to glass by 0.6 to 1.2 V, depending on the layer, so only the mean of many is a prediction. A state's shares are as the DFT code divides it among the atoms, and another division would give other shares.", "zero_of_the_shifts": "The blank only adds HfO₂ to HfO₂, which should shift nothing, yet its vacuum step lies 0.26 ± 0.05 V from that of the stack with no layer, for an unknown cause. So the zero of these shifts is unsure by about that much, and those from the blank were mostly more negative than the measured ones.", "threshold_shift_of_all_cells_V": {"mean": -0.426, "standard_error": 0.066, "cells": 126, "mean_from_the_stack_with_no_layer": -0.151}, "r2SCAN": {"vacuum_step_hafnia_less_silica_eV": -2.109, "slab_gap_eV": 3.554, "highest_filled_state_shares": {"O": 0.95, "Si": 0.04, "Hf": 0.0, "Th": 0.01, "Mg": 0.01}, "lowest_empty_state_shares": {"O": 0.42, "Si": 0.0, "Hf": 0.51, "Th": 0.07, "Mg": 0.0}, "threshold_shift_V": 0.77, "largest_force_left_eV_per_angstrom": 0.092, "dopants": {"Mg": {"effective_coordination_number": 4.52, "oxygen_bond_angstrom": 2.06, "share_of_its_oxygens_on_Si": 0.7, "share_of_its_oxygens_on_Hf": 0.3}, "Th": {"effective_coordination_number": 5.31, "oxygen_bond_angstrom": 2.315, "share_of_its_oxygens_on_Si": 0.44, "share_of_its_oxygens_on_Hf": 0.48}}, "Si_O_Si_bridges": 41, "oxygens_on_one_Si": 14, "O_O_bonds": 0}, "structure_from_the_learned_potentials": {"cell_angstrom": [10.5, 10.5, 30.0], "elements": "O Si O O O O Si O O O Si O O O Si O O Si O Si O Si O O O Si O Si Si O Si Si O O O O Si O O O O O Si O O O O O Si Si Si Si O O O O O O O O Si O O Si Si Si O O Si O Si O Hf O O O Hf Hf Hf O O O Hf Hf O O O Hf Hf O O Hf O O O O Hf O O Hf Hf Hf O O O O O O Hf O Hf O O O O O Hf O Hf Hf O Hf O Hf O O O O O O Hf O Hf O O O O O Hf Hf O O O O O Th O O O O Mg Th Th O O O O O O Th Th O Mg Th O O", "tags": "1010111101100101101110101000101111011100001000010010101001000001011011002222222111221221121211111221122211222111212121212121212122112212121112111111111111111111111111", "positions_angstrom": [[5.082, 2.629, 11.159], [9.276, 6.598, 9.067], [1.207, 10.094, 10.348], [2.996, 5.014, 5.35], [7.69, 2.568, 11.185], [7.971, 8.391, 13.573], [9.925, 5.839, 11.828], [8.796, 0.309, 14.775], [1.563, 6.036, 7.081], [8.962, 6.327, 10.602], [0.043, 0.381, 11.167], [9.256, 2.443, 7.634], [2.486, 1.594, 9.074], [2.238, 8.667, 14.122], [8.118, 1.306, 7.524], [9.189, 0.395, 10.336], [6.146, 4.438, 12.58], [5.619, 5.34, 8.621], [3.218, 0.858, 11.408], [2.649, 0.266, 10.021], [10.28, 10.219, 12.625], [3.418, 9.474, 7.604], [6.41, 6.906, 12.124], [8.483, 7.932, 8.549], [3.479, 2.714, 13.221], [4.455, 5.193, 6.053], [5.246, 6.572, 5.691], [1.819, 4.564, 6.417], [2.21, 9.786, 15.265], [4.248, 5.209, 7.711], [4.803, 9.058, 16.022], [0.919, 3.35, 10.532], [3.769, 10.288, 15.407], [0.03, 4.39, 11.401], [0.328, 7.123, 9.013], [3.937, 5.999, 12.424], [10.167, 10.083, 14.231], [2.503, 3.492, 10.933], [0.644, 3.569, 8.922], [4.739, 2.2, 7.767], [10.146, 8.079, 6.639], [4.772, 8.794, 7.028], [7.544, 6.863, 13.283], [6.522, 4.073, 8.102], [7.016, 1.912, 6.49], [3.622, 9.763, 9.207], [6.17, 6.789, 8.149], [6.854, 0.16, 11.543], [5.922, 2.996, 7.011], [5.887, 7.631, 6.775], [7.689, 1.029, 10.515], [8.675, 8.676, 7.123], [0.637, 4.837, 14.656], [8.685, 10.321, 7.172], [0.52, 1.94, 11.279], [0.257, 4.085, 6.314], [2.465, 3.141, 6.939], [8.806, 5.846, 13.011], [2.119, 8.528, 7.457], [7.323, 1.287, 8.938], [10.026, 3.853, 7.768], [3.101, 0.407, 6.871], [5.366, 3.873, 5.751], [5.378, 5.708, 11.788], [0.922, 7.451, 7.52], [6.389, 2.841, 12.114], [0.693, 6.711, 12.283], [9.201, 5.213, 8.168], [3.558, 2.439, 11.636], [5.37, 5.373, 10.203], [3.167, 1.871, 7.619], [7.318, 8.254, 6.285], [9.715, 2.486, 23.12], [8.36, 9.49, 24.581], [3.109, 5.986, 24.591], [8.36, 5.986, 24.582], [9.728, 5.985, 23.114], [7.058, 4.234, 24.22], [9.728, 9.487, 23.112], [0.193, 4.273, 18.422], [3.408, 4.878, 15.273], [1.067, 7.922, 19.918], [1.813, 7.736, 24.221], [7.065, 7.737, 24.212], [1.95, 10.44, 20.394], [8.301, 0.75, 22.63], [5.91, 2.488, 24.649], [3.365, 4.259, 20.413], [9.447, 7.862, 20.156], [3.052, 4.229, 22.64], [1.315, 6.272, 16.747], [1.805, 0.738, 24.228], [6.154, 9.34, 15.174], [4.307, 5.996, 20.924], [9.616, 5.974, 20.912], [3.165, 7.258, 18.53], [6.431, 9.351, 18.814], [0.658, 2.486, 24.65], [5.58, 4.234, 22.836], [0.272, 0.832, 20.358], [6.998, 6.005, 18.413], [4.476, 5.987, 23.118], [0.332, 4.234, 22.837], [5.92, 5.992, 24.64], [5.933, 0.551, 19.845], [9.681, 2.575, 21.006], [3.064, 7.738, 22.636], [5.579, 0.74, 22.836], [4.463, 2.488, 23.127], [9.641, 9.712, 20.91], [2.965, 7.538, 20.523], [6.812, 4.509, 19.737], [5.921, 9.485, 24.642], [7.817, 10.02, 17.626], [5.59, 7.738, 22.824], [6.386, 7.721, 17.461], [7.058, 0.739, 24.219], [1.09, 0.427, 14.725], [4.475, 9.488, 23.12], [1.227, 7.924, 17.85], [3.101, 2.489, 24.609], [3.654, 5.828, 17.017], [8.302, 4.227, 22.632], [0.204, 4.348, 20.383], [0.668, 5.99, 24.645], [7.438, 7.708, 19.716], [3.109, 9.489, 24.592], [4.514, 2.573, 20.994], [0.332, 0.741, 22.837], [3.05, 0.75, 22.641], [10.152, 4.8, 16.458], [3.113, 4.311, 18.399], [1.807, 4.234, 24.227], [8.352, 2.488, 24.6], [8.424, 3.732, 15.829], [0.342, 7.737, 22.827], [8.111, 2.176, 18.839], [8.315, 7.739, 22.627], [3.818, 0.668, 20.36], [1.761, 2.583, 18.026], [9.751, 8.099, 18.173], [0.668, 9.484, 24.643], [3.388, 1.416, 18.606], [4.255, 9.173, 20.799], [6.486, 2.187, 13.595], [7.102, 2.569, 20.611], [10.204, 8.692, 15.047], [1.807, 5.519, 20.649], [4.918, 9.771, 17.519], [2.9, 2.313, 16.328], [7.044, 10.247, 13.431], [6.267, 3.971, 15.154], [2.25, 6.531, 13.806], [6.226, 2.158, 16.447], [4.065, 7.604, 15.926], [1.713, 2.834, 20.235], [7.028, 6.292, 14.743], [0.341, 2.85, 16.395], [0.271, 1.205, 18.44], [8.545, 1.613, 16.83], [1.82, 2.89, 14.576], [5.566, 5.189, 17.188], [4.478, 1.212, 16.933], [8.12, 8.218, 15.966], [8.574, 5.956, 17.23], [1.782, 9.44, 16.781]]}, "structure_after_r2SCAN": {"cell_angstrom": [10.5, 10.5, 30.0], "elements": "O Si O O O O Si O O O Si O O O Si O O Si O Si O Si O O O Si O Si Si O Si Si O O O O Si O O O O O Si O O O O O Si Si Si Si O O O O O O O O Si O O Si Si Si O O Si O Si O Hf O O O Hf Hf Hf O O O Hf Hf O O O Hf Hf O O Hf O O O O Hf O O Hf Hf Hf O O O O O O Hf O Hf O O O O O Hf O Hf Hf O Hf O Hf O O O O O O Hf O Hf O O O O O Hf Hf O O O O O Th O O O O Mg Th Th O O O O O O Th Th O Mg Th O O", "tags": "1010111101100101101110101000101111011100001000010010101001000001011011002222222111221221121211111221122211222111212121212121212122112212121112111111111111111111111111", "positions_angstrom": [[5.174, 2.702, 11.107], [9.276, 6.598, 9.067], [1.263, 10.141, 10.403], [2.996, 5.014, 5.35], [7.784, 2.685, 11.115], [8.029, 8.577, 13.52], [9.997, 5.942, 11.813], [8.818, 0.501, 14.706], [1.563, 6.036, 7.081], [8.976, 6.29, 10.592], [0.087, 0.465, 11.15], [9.256, 2.443, 7.634], [2.486, 1.594, 9.074], [2.222, 9.057, 13.915], [8.118, 1.306, 7.524], [9.265, 0.518, 10.274], [6.204, 4.556, 12.507], [5.619, 5.34, 8.621], [3.314, 0.923, 11.39], [2.7, 0.295, 10.036], [10.255, 10.306, 12.583], [3.418, 9.474, 7.604], [6.528, 7.026, 11.997], [8.483, 7.932, 8.549], [3.595, 2.835, 13.182], [4.455, 5.193, 6.053], [5.246, 6.572, 5.691], [1.819, 4.564, 6.417], [2.26, 10.153, 15.076], [4.248, 5.209, 7.711], [4.807, 9.402, 15.836], [0.972, 3.41, 10.53], [3.823, 10.642, 15.168], [0.158, 4.478, 11.46], [0.328, 7.123, 9.013], [4.032, 6.19, 12.387], [10.201, 10.284, 14.186], [2.57, 3.529, 10.889], [0.644, 3.569, 8.922], [4.739, 2.2, 7.767], [10.146, 8.079, 6.639], [4.772, 8.794, 7.028], [7.612, 7.052, 13.206], [6.522, 4.073, 8.102], [7.016, 1.912, 6.49], [3.622, 9.763, 9.207], [6.17, 6.789, 8.149], [6.917, 0.289, 11.526], [5.922, 2.996, 7.011], [5.887, 7.631, 6.775], [7.759, 1.126, 10.489], [8.675, 8.676, 7.123], [0.663, 5.179, 14.466], [8.685, 10.321, 7.172], [0.581, 2.018, 11.322], [0.257, 4.085, 6.314], [2.465, 3.141, 6.939], [8.896, 6.034, 13.016], [2.119, 8.528, 7.457], [7.323, 1.287, 8.938], [10.026, 3.853, 7.768], [3.101, 0.407, 6.871], [5.366, 3.873, 5.751], [5.452, 5.848, 11.737], [0.922, 7.451, 7.52], [6.483, 2.95, 12.052], [0.742, 6.893, 12.139], [9.201, 5.213, 8.168], [3.659, 2.505, 11.604], [5.36, 5.411, 10.19], [3.167, 1.871, 7.619], [7.318, 8.254, 6.285], [9.766, 2.914, 22.883], [8.411, 9.917, 24.344], [3.16, 6.413, 24.354], [8.411, 6.413, 24.345], [9.779, 6.412, 22.876], [7.11, 4.661, 23.982], [9.779, 9.915, 22.875], [0.214, 4.645, 18.199], [3.411, 5.216, 15.083], [1.074, 8.296, 19.665], [1.864, 8.163, 23.983], [7.116, 8.164, 23.975], [1.994, 10.792, 20.204], [8.352, 1.177, 22.393], [5.961, 2.916, 24.411], [3.423, 4.669, 20.168], [9.476, 8.265, 19.92], [3.103, 4.656, 22.402], [1.354, 6.623, 16.524], [1.856, 1.165, 23.99], [6.191, 9.641, 15.043], [4.34, 6.416, 20.692], [9.667, 6.376, 20.677], [3.181, 7.638, 18.296], [6.348, 9.669, 18.68], [0.709, 2.914, 24.413], [5.632, 4.661, 22.598], [0.333, 1.235, 20.139], [6.967, 6.338, 18.263], [4.527, 6.414, 22.881], [0.383, 4.661, 22.6], [5.971, 6.419, 24.403], [5.96, 0.96, 19.633], [9.744, 2.98, 20.791], [3.115, 8.166, 22.399], [5.63, 1.168, 22.599], [4.514, 2.915, 22.89], [9.691, 10.118, 20.682], [2.972, 7.945, 20.268], [6.708, 4.832, 19.548], [5.972, 9.912, 24.405], [7.764, 10.331, 17.504], [5.642, 8.165, 22.587], [6.3, 8.033, 17.331], [7.109, 1.166, 23.982], [1.064, 0.742, 14.604], [4.526, 9.915, 22.883], [1.23, 8.286, 17.588], [3.152, 2.916, 24.371], [3.658, 6.192, 16.807], [8.353, 4.655, 22.394], [0.254, 4.746, 20.152], [0.719, 6.417, 24.407], [7.464, 8.059, 19.523], [3.16, 9.917, 24.355], [4.544, 2.976, 20.769], [0.383, 1.168, 22.6], [3.102, 1.177, 22.404], [10.123, 5.119, 16.231], [3.127, 4.68, 18.171], [1.858, 4.661, 23.99], [8.403, 2.916, 24.362], [8.398, 4.039, 15.711], [0.393, 8.164, 22.59], [8.215, 2.536, 18.675], [8.366, 8.166, 22.389], [3.835, 1.069, 20.132], [1.784, 2.966, 17.784], [9.76, 8.484, 17.941], [0.719, 9.911, 24.406], [3.407, 1.803, 18.392], [4.342, 9.559, 20.506], [6.603, 2.322, 13.537], [7.112, 2.893, 20.39], [10.268, 8.928, 15.063], [1.857, 5.916, 20.404], [4.889, 10.118, 17.33], [2.895, 2.649, 16.093], [7.082, 10.544, 13.415], [6.204, 4.262, 15.026], [2.311, 6.891, 13.672], [6.232, 2.452, 16.334], [4.051, 7.961, 15.682], [1.76, 3.226, 20.016], [6.998, 6.49, 14.624], [0.361, 3.213, 16.168], [0.334, 1.558, 18.226], [8.511, 1.91, 16.659], [1.791, 3.221, 14.329], [5.553, 5.516, 17.004], [4.461, 1.544, 16.714], [8.116, 8.511, 15.893], [8.555, 6.309, 17.101], [1.896, 9.826, 16.613]]}, "run_times": ["melt and quench of 2 cells with the learned potential PET-MAD, 64 runs (166 atoms): 3,061 to 6,061 s each on 4 vCPUs (AMD EPYC, Intel Xeon).", "r²SCAN relaxation, 127 runs (166 atoms): 162 to 914 s each on 16 vCPUs (AMD EPYC, Intel Xeon).", "HSE06 single point, 4 runs (166 atoms): 492 to 948 s each on 16 vCPUs (AMD EPYC, Intel Xeon)."]}